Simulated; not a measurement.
{"formula": "LiV2O4", "space_group": "R-3m", "property": "electric field gradients and quadrupole couplings", "method": {"name": "r²SCAN+U (U = 1 eV on V)", "program": "dft", "known_error": "In our tests on 74 crystals, none a known magnet or with a U, 83 quadrupole couplings lay typically 10% from the measured ones, but small ones can be far off, and in four salts with nearly degenerate d orbitals Fe's Mössbauer splittings were mostly 1.6 to 3 times too large."}, "notes": ["The gradients are for atoms at rest. Vzz is the tensor's principal value of largest size. A coupling is the size of eQVzz/h, for the isotope's tabulated quadrupole moment Q (Stone, IAEA, INDC(NDS)-0833, 2021). A site's number counts its element's sites in the structure's order.", "The gradients are those of the magnetic state, whose order, uneven filling of the orbitals or slight distortion can give a site a gradient or an asymmetry that the structure's symmetry forbids. Where it makes a site's atoms differ, the largest is given. An NQR line leaves out the hyperfine field of that order, which would split it.", "The remaining notes are on the crystal's structure and ground state.", "r²SCAN+U can choose the wrong magnetic order, or give one to a crystal that really has none.", "With a U, an order of the d orbitals can distort a crystal far more than it really does."], "caution": "Some of these results are doubtful; see the notes after them.", "values": {"sites": {"Li": {"Vzz_1e21_V_per_m2": -0.01}, "V1": {"Vzz_1e21_V_per_m2": -7.82, "asymmetry": 0.0, "Vzz_axis": "along c", "isotope": "51V", "quadrupole_coupling_size_MHz": 9.83, "highest_NQR_line_MHz": 2.11}, "V2": {"Vzz_1e21_V_per_m2": -8.02, "asymmetry": 0.6, "Vzz_axis": "at 48° to its shortest bond (to O)", "isotope": "51V", "quadrupole_coupling_size_MHz": 10.1, "highest_NQR_line_MHz": 2.08}, "O1": {"Vzz_1e21_V_per_m2": -3.93, "asymmetry": 0.0, "isotope": "17O", "quadrupole_coupling_size_MHz": 2.43, "highest_NQR_line_MHz": 0.729}, "O2": {"Vzz_1e21_V_per_m2": -2.84, "asymmetry": 0.07, "isotope": "17O", "quadrupole_coupling_size_MHz": 1.76, "highest_NQR_line_MHz": 0.527}}}, "structure": {"cell": {"a": 5.849, "c": 14.155}, "sites": [["Li", "6c", 0, 0, 0.3753], ["V", "3a", 0, 0, 0], ["V", "9d", 0.5, 0, 0.5], ["O", "6c", 0, 0, 0.2394], ["O", "18h", 0.1523, 0.8477, 0.0872]], "relaxed_in": "r²SCAN+U (U = 1 eV on V)", "starting_structure": "a measured one from the Crystallography Open Database"}, "ground_state": {"method": "r²SCAN+U", "program": "dft", "energy_above_hull_meV_per_atom": 25, "magnetic_order": "ferromagnetic"}, "notes_on_the_results": {"notes": ["By Löwdin's projections, V1's d orbitals hold 3.24 electrons, and dxy + dx²−y² − (dxz + dyz)/2 − dz² is −0.38, with z along the axis of Vzz; V2's d orbitals hold 3.24 electrons, and dxy + dx²−y² − (dxz + dyz)/2 − dz² is −0.38, with z along the axis of Vzz. These counts move charge from anions to cations, so they compare only between sites with like neighbours, and to about 0.03 electron. A positive imbalance makes Vzz more positive, but uneven p orbitals, which aren't counted, often outweigh it.", "At Li, O1 and O2, a coarser mesh of k-points may change the gradient by up to a quarter, or by 0.04 × 10²¹ V/m² where it is small.", "At Li the asymmetry comes out as 0.00, and 7Li's coupling and highest NQR line as 0.0083 and 0.0041 MHz. Only Vzz is given as a value, and it shows only that the gradient is near zero, since in a metal so small a one may be mostly the k-mesh's noise.", "The remaining notes are on the crystal's structure and ground state.", "The crystal's structure is within 0.1 Å of space group Fd-3m.", "The crystal's relaxation began in space group Fd-3m with 14 atoms in the primitive cell, and didn't keep that symmetry.", "The V ions lie on a symmetry axis and, by a rough count from the net moment, may have their d level partly filled, and no run started from a Jahn–Teller distortion that alternates from ion to ion. So r²SCAN+U could have missed a gap that needs such a distortion, or an order of the orbitals or charges.", "The electrons with a U may settle in several states, and this is the lowest that a search found in this cell.", "The crystal comes out as a metal with its U, which suits insulators: a U favours moments, and an order of charges or orbitals that would open a gap can be missed."]}, "run_times": {"this_property": ["r²SCAN+U single point with electric field gradients, 2 runs (14 atoms, spin-polarised): 24 s (9×9×9 k-mesh) and 26 s (11×11×11 k-mesh) on 16 vCPUs (AMD EPYC).", "r²SCAN+U single point (14 atoms, 9×9×9 k-mesh, spin-polarised): 39 s on 16 vCPUs (AMD EPYC).", "Together these used 24 vCPU-minutes."]}}